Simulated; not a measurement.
{"formula": "C17H15N2O2", "space_group": "Cc", "property": "effective masses", "method": {"name": "r²SCAN+rVV10 without spin–orbit coupling or phonons, as the bare bands' conductivity masses, averaged over each edge's carriers at 300 K", "program": "The DFT code and BoltzTraP2 26.3.1"}, "notes": ["A carrier's mass is the harmonic mean over directions.", "The distance to the next band is the least at one k-point, among the states within 0.1 eV of the edge.", "A density-of-states mass is that of one band with both spins which would hold as many carriers.", "The moments are held in their order, which a real crystal may have lost at 300 K. Another order, even of nearly the same energy, can halve or double a heavy mass.", "Values are capped at 50 mₑ. A heavier mass is only rough, and the interpolation's noise can make it far too light.", "Coordinates of k are in the reciprocal axes of the conventional cell.", "The remaining notes are on the crystal's structure and ground state.", "r²SCAN+rVV10 can choose the wrong magnetic order, or give one to a crystal that really has none."], "caution": "Some of these results are doubtful; see the notes after them.", "values": {"electron_mass_mₑ": 24, "electron_masses_by_direction_mₑ": {"along b": 13, "along c": 22, "along a": "over 50"}, "electron_density_of_states_mass_mₑ": 8.0, "effective_density_of_conduction_states_at_300_K_per_cm3": 5.6e+20, "conduction_bottom_at": "zone-boundary point k = (0.5, 0.5, 0)", "distance_to_the_next_conduction_band_of_its_spin_eV": 0.0, "distance_to_the_conduction_bottom_of_the_other_spin_eV": 1.28, "hole_mass_mₑ": 15, "hole_masses_by_direction_mₑ": {"along b": 7.3, "along c": 22, "normal to the bc plane": "over 50"}, "hole_density_of_states_mass_mₑ": 4.9, "effective_density_of_valence_states_at_300_K_per_cm3": 2.7e+20, "valence_top_at": "Γ", "distance_to_the_next_valence_band_of_its_spin_eV": 0.0, "distance_to_the_valence_top_of_the_other_spin_eV": 0.92}, "structure": {"cell": {"a": 29.667, "b": 7.016, "c": 6.094, "beta": 90.49}, "sites": [["C", "4a", 0, 0.1505, 0], ["C", "4a", 0.0294, 0.3355, 0.2648], ["C", "4a", 0.0447, 0.176, 0.9528], ["C", "4a", 0.0633, 0.294, 0.12], ["C", "4a", 0.1403, 0.1706, 0.5625], ["C", "4a", 0.1941, 0.2541, 0.8371], ["C", "4a", 0.2027, 0.3405, 0.0402], ["C", "4a", 0.2292, 0.1669, 0.7234], ["C", "4a", 0.2456, 0.3384, 0.1301], ["C", "4a", 0.2724, 0.1678, 0.8121], ["C", "4a", 0.2809, 0.2532, 0.0152], ["C", "4a", 0.3646, 0.2424, 1.0023], ["C", "4a", 0.3685, 0.3158, 0.7901], ["C", "4a", 0.403, 0.1737, 0.111], ["C", "4a", 0.4099, 0.318, 0.688], ["C", "4a", 0.4445, 0.1774, 1.009], ["C", "4a", 0.4483, 0.2485, 0.7954], ["H", "4a", 0.0299, 0.4229, 0.41], ["H", "4a", 0.0616, 0.115, 0.8136], ["H", "4a", 0.0974, 0.3462, 0.1305], ["H", "4a", 0.1051, 0.2016, 0.5274], ["H", "4a", 0.1451, 0.0165, 0.5777], ["H", "4a", 0.1613, 0.2244, 0.4292], ["H", "4a", 0.1753, 0.4113, 0.1237], ["H", "4a", 0.2236, 0.0981, 0.5666], ["H", "4a", 0.2525, 0.4024, 0.2884], ["H", "4a", 0.2992, 0.0985, 0.7234], ["H", "4a", 0.3396, 0.3734, 0.7037], ["H", "4a", 0.3998, 0.1188, 0.276], ["H", "4a", 0.4115, 0.3744, 0.5231], ["H", "4a", 0.4739, 0.127, 0.0978], ["H", "4a", 0.4744, 0.4297, 0.4149], ["O", "4a", 0.1509, 0.2645, 0.7639], ["O", "4a", 0.3254, 0.2475, 0.3288], ["N", "4a", 0.3238, 0.2468, 0.118], ["N", "4a", 0.4905, 0.2526, 0.6913]], "relaxed_in": "r²SCAN+rVV10", "starting_structure": "a measured one from the Crystallography Open Database"}, "ground_state": {"method": "r²SCAN+rVV10", "program": "dft", "energy_above_hull_meV_per_atom": 271, "magnetic_order": "ferromagnetic", "kind_of_order_is_decided_in_this_method": false}, "notes_on_the_results": {"notes": ["Electrons, whose edge lies at the zone-boundary point k = (0.5, 0.5, 0): 12.9 mₑ along b, 22.4 along c and 940 along a, with a harmonic mean of 24.4. Their density-of-states mass, that of one band with both spins which would hold as many carriers as all their valleys do, is 7.97 mₑ. At the edge's own wavevector, the next band of its spin lies 0.02 eV higher. Among the states within 0.1 eV of the edge, that vertical distance falls to zero. The other spin's edge lies about 1.28 eV higher.", "Holes, whose edge lies at Γ: 7.30 mₑ along b, 22.0 along c and 54 normal to the bc plane, with a harmonic mean of 14.9. Their density-of-states mass, that of one band with both spins which would hold as many carriers as all their valleys do, is 4.93 mₑ. At the edge's own wavevector, the next band of its spin lies 0.17 eV lower. Among the states within 0.1 eV of the edge, that vertical distance falls to zero. The other spin's edge lies about 0.92 eV lower.", "The gap of these bands, 1.04 eV, is well under HSE06's, 1.91, so their edges may be other states than the real ones, or have other shapes.", "The remaining notes are on the crystal's structure and ground state.", "Its volume ends 7% smaller than in the measured structure from which it began. The calculation leaves out thermal and zero-point expansion.", "The magnetic order is undecided, since the lowest states are too close to rank with confidence.", "The gap depends on the order: in r²SCAN+rVV10 and on the same k-points, another state, with opposed spins and no net moment, has a gap that is 0.07 eV wider.", "Where a spin is spread over several atoms, as here, the gap in r²SCAN+rVV10 was typically about half of HSE06's in our tests."], "on_the_method": {"known_error": "We have no test on magnets or on crystals of molecules or on bands as narrow as its electrons' and holes', whose masses depend strongly on the functional, and whose real carriers often hop as small polarons."}}, "run_times": {"this_property": ["r²SCAN+rVV10 single point with band energies, 5 runs (72 atoms, 60 k-points, spin-polarised): from 63 s (bands at 1 k-point) to 13 min (bands at 320 k-points) on 16 vCPUs (Intel Xeon), summing to 32 min.", "BoltzTraP2, band interpolation and Boltzmann transport (72 atoms, 4 bands, 113 irreducible k-points): 3 s on 4 vCPUs (AMD EPYC).", "Together these used 8.5 vCPU-hours."]}}